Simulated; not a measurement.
{"property": "adsorption energy", "adsorbate": "SiH3(NiPr2)", "adsorbate_name": "(diisopropylamino)silane", "adsorbate_formula": "C6H17NSi", "surface": "a free monolayer of MoS₂", "series": ["Adsorption of the monoaminosilanes on a free monolayer of MoS₂, changing the amino group", "Adsorption of SiH3(NiPr2) on layered materials, changing the material"], "definition": "The energy of the slab with one adsorbate, less those of the relaxed clean slab and the free adsorbate, so that a negative one means binding. It has no zero-point, thermal or spin–orbit term.", "method": "Plane-wave PAW DFT, with a dipole correction and Gaussian smearing of 0.01 eV, extrapolated to none. r²SCAN+rVV10 relaxed the slabs at a cutoff of 570 eV with a shifted 2×2 mesh. rev-vdW-DF2, RPBE-D3, HSE06-D3 and ωB97M-V are self-consistent single points on those structures, at 510 eV (570 for ωB97M-V). D3 is the dftd3 library's, with zero damping for RPBE and Becke–Johnson damping for HSE06. The free adsorbate is in a box, at Γ, relaxed from a conformer that the learned potential OrbMol chose. The DFT code's cutoffs are the middle of a smooth edge, and its single points have its search for lower electronic states. The slab's runs have no spin, and that with the adsorbate was tested for a magnetic state.", "slab": "The sheet has the bulk crystal's lattice, and one atom is held so that it can't drift. Its cell has 32 S and 16 Mo, and one adsorbate on one side, which is 0.72 per nm².", "search": "The learned potential PET-MAD with D3 and another learned potential proposed poses from 240 starts and 48 further moves. DFT took a few steps in 10 trials, and went on to relax 4. The search was for the whole molecule, and didn't look for its reactions, whose products may lie much lower. Starts were put in contact, so a barrier may lie between the gas and a structure here.", "known_errors": "Against 9 measured energies of hydrocarbons, N₂ and CO on graphite or graphene, r²SCAN+rVV10 passed our check. It missed them by 0.01 eV on average (3% of their mean), and changes between like cases by 0.02 eV (7%). The other methods' errors in the energies were 6% in rev-vdW-DF2 and 6% in RPBE-D3. None of those adsorbates had Si, so this case counts as unchecked. In 76 adsorptions of molecules on silicon and, less often, its oxide and nitride, mostly weak ones, the mean differences from our values corrected to CCSD(T) were 8% (0.05 eV) for r²SCAN+rVV10, 10% for rev-vdW-DF2, 12% for ωB97M-V, 15% for RPBE-D3 and 17% for HSE06-D3. In 70 random cases, two searches that were at least as thorough as this one differed by over 0.05 eV in five (by up to 1.2 eV, or about 50%), and in a sixth only one of them found a minimum with the molecule whole. So a lower structure is missed in a few per cent or more. In 25 cases, 1.3 to 2 times the area moved the energy by 0.02 eV on average (1%), and 0.19 at most. In 27 cases on nine crystalline faces, a slab half as thick again moved it by 0.01 eV on average (1%) and 0.08 at most, but on rutile TiO₂(110) the thickness moved it by up to 0.3 eV (12%).", "adsorption_energy_eV": {"r²SCAN+rVV10": -0.53, "rev-vdW-DF2": -0.52, "RPBE-D3": -0.59, "HSE06-D3": -0.74, "ωB97M-V": -0.66}, "agreement": "The 5 functionals agree on the sign. They span 0.22 eV, or 42% of r²SCAN+rVV10's value.", "log10_of_the_desorption_rate_per_s": {"about": "Only an estimate, which takes the binding energy for the barrier. Its prefactor of 1e16 per second is assumed, and could be off by two or three powers of ten. Each 0.1 eV of error in the energy is about another, and r²SCAN+rVV10 mostly binds too strongly, so the true rate is probably higher, and may lie outside the range. A reaction may come first.", "150 °C": {"r²SCAN+rVV10": 10, "range_over_the_functionals": [7, 10]}, "300 °C": {"r²SCAN+rVV10": 11, "range_over_the_functionals": [9, 11]}}, "in_r²SCAN+rVV10": {"geometry": {"about": "A bond here is a distance within 0.4 Å of the sum of two covalent radii, or 0.3 Å with H.", "binding": "No atom of it is within bonding distance of the surface, and it has no ordinary hydrogen bond.", "pair_that_comes_nearest_to_a_bond_ang": {"adsorbate H to surface S": 2.97}, "height_of_its_lowest_C_over_the_outermost_S_ang": 3.38, "largest_move_in_the_slab_but_for_H_ang": {"S": 0.01}, "shortest_distance_to_its_periodic_images_ang": 6.78}, "parts_of_the_energy_eV": {"straining_the_slab": 0.0, "straining_the_adsorbate": 0.01, "joining_the_two_in_those_shapes": -0.54}, "rVV10's_term_within_the_whole_eV": -0.43, "bader_charges_e": {"net_on_the_adsorbate's_atoms": 0.0}, "dipole_of_the_free_adsorbate_debye": 1.41, "shift_of_the_vacuum_level_on_adsorption_eV": 0.23, "structure": {"about": "In Å, from the slab's nearest atom, with z along the outward normal.", "cell_ang": [[12.693, 0.0, 0.0], [-6.346, 10.992, 0.0], [0.0, 0.0, 24.0]], "adsorbate": ["Si -1.18 0.13 6.15", "H 0.28 0.14 6.47", "H -1.67 -1.24 6.45", "H -1.83 1.12 7.05", "C -2.85 2.34 3.39", "C -1.58 1.97 4.14", "C -0.31 2.36 3.38", "N -1.58 0.55 4.53", "C -1.59 -0.44 3.44", "C -0.33 -1.31 3.44", "C -2.86 -1.28 3.46", "H -2.95 1.76 2.47", "H -3.73 2.15 4.00", "H -2.84 3.40 3.11", "H -1.58 2.54 5.08", "H -0.22 1.78 2.45", "H 0.58 2.17 3.98", "H -0.33 3.42 3.11", "H -1.59 0.13 2.50", "H -0.28 -1.91 4.36", "H 0.57 -0.70 3.38", "H -0.34 -2.00 2.60", "H -3.74 -0.65 3.40", "H -2.87 -1.99 2.62", "H -2.92 -1.86 4.39"], "nearest_atoms_of_the_slab": ["S 0.00 0.00 0.00", "S -3.17 0.00 0.00", "S -1.59 2.75 -0.01", "S -1.59 -2.75 0.00", "S 1.59 2.75 0.00", "S -4.76 2.75 0.00", "S 1.59 -2.75 0.01", "S -4.76 -2.75 0.01", "S 0.00 5.49 0.00", "S -3.17 5.49 0.00"]}}, "orbital_levels_from_the_vacuum_eV": {"about": "A thin slab's edges differ from a thick crystal's, and may be those of either face. An empty level within 1.2 eV of the vacuum is left out.", "r²SCAN+rVV10": {"clean_slab_over_the_whole_zone": {"highest_filled": -6.16, "lowest_empty": -4.4}, "free_adsorbate": {"highest_filled": -5.15}, "clean_slab_on_the_mesh": {"highest_filled": -6.19, "lowest_empty": -4.34}, "with_the_adsorbate_on_the_mesh": {"highest_filled": -5.36, "lowest_empty": -4.57, "shares_of_those_on_the_adsorbate": [1.0, 0.0]}}, "HSE06": {"clean_slab_over_the_whole_zone": {"highest_filled": -6.38, "lowest_empty": -4.23}, "free_adsorbate": {"highest_filled": -5.83}, "clean_slab_on_the_mesh": {"highest_filled": -6.44, "lowest_empty": -4.16}, "with_the_adsorbate_on_the_mesh": {"highest_filled": -6.0, "lowest_empty": -4.42, "shares_of_those_on_the_adsorbate": [1.0, 0.0]}}}, "runs_below": "They are those on the slab with its adsorbate, and any that ran out of memory. The references' had like inputs, and are left out with their warnings. The first steps were stopped after six on purpose, which the DFT code can call a failure.", "run_times": ["relaxations with a learned potential, and not DFT (73 atoms): 11 s on one shared H100.", "search for poses with the learned potential PET-MAD-S 1.6.0 and D3 (73 atoms): 677 s on 16 vCPUs (AMD EPYC).", "r²SCAN+rVV10 first steps from several poses in the DFT code, 3 runs (73 atoms): 357 to 903 s each on 8 vCPUs (AMD EPYC).", "r²SCAN+rVV10 relaxation, 3 runs (73 atoms): 69 to 447 s each on 8 vCPUs (AMD EPYC).", "r²SCAN+rVV10 single point, 2 runs (73 atoms): 745 to 1,022 s each on 8 vCPUs (AMD EPYC).", "rev-vdW-DF2 and RPBE single points (73 atoms): 80 s on 8 vCPUs (AMD EPYC).", "HSE06 single point (73 atoms): 18 s on one H200.", "ωB97M-V single point (73 atoms): 47 s on one H100."]}